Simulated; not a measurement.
{"formula": "Ba3Au2Bi2", "space_group": "C2/m", "property": "Mössbauer parameters", "of": {"nucleus": "197Au"}, "method": {"name": "r²SCAN+rVV10", "program": "dft", "known_error": "Those of linear gold(I) were 11 to 38% too small, and those of square-planar gold(III) up to 1.9 mm/s off, most of all where the measured one is near zero."}, "notes": ["Spin–orbit coupling is left out, which can move the gradients at and beside Au and Bi. In our tests it moved some heavy elements' by next to nothing, and Bi's in Bi₂Se₃ by over half.", "The line was fitted to shifts from −1.47 to +2.45 mm/s, so one outside that range may be further off."], "structure": {"cell": {"a": 12.293, "b": 4.967, "c": 8.559, "beta": 109.5}, "sites": [["Ba", "2a", 0, 0, 0], ["Ba", "4i", 0.1714, 0, 0.6571], ["Au", "4i", 0.3032, 0, 0.0564], ["Bi", "4i", 0.4611, 0, 0.6657]], "relaxed_in": "r²SCAN+rVV10", "starting_structure": "a calculated one from the Alexandria database"}, "values": {"sites": {"Au": {"isomer_shift_mm_per_s": null, "quadrupole_splitting_mm_per_s": 3.96, "Vzz_1e21_V_per_m2": 37.2, "asymmetry": 0.12, "Vzz_axis": "at 89° to its shortest bond (to Au)"}}}, "ground_state": {"method": "r²SCAN+rVV10", "program": "dft", "energy_above_hull_meV_per_atom": 78, "magnetic_order": "none"}, "notes_on_the_results": {"notes": ["The parameters are for atoms at rest. Velocities are for the γ ray of 77.3 keV. The splitting has the sign of eQVzz, for the ground level's tabulated quadrupole moment Q of +547 mb (Stone, IAEA, INDC(NDS)-0833, 2021).", "At Au the isomer shift comes out as +4.81 mm/s.", "By Löwdin's projections in the DFT code, Au's d orbitals hold 9.72 electrons, and dxy + dx²−y² − (dxz + dyz)/2 − dz² is 0.00, with z along the axis of Vzz. These counts move charge from anions to cations, so they compare only between sites with like neighbours, and to about 0.03 electron. A positive imbalance makes Vzz more positive, but uneven p orbitals, which aren't counted, often outweigh it.", "The isomer shift is against a source in Pt, from the density at the nucleus by a straight line that is fitted to the measured shifts of 12 sites. It misses those by nearly a fifth of their range, so the shift isn't given as a value."]}, "run_times": {"this_property": ["r²SCAN+rVV10 single point with electric field gradients (7 atoms, 1,728 k-points): 31 s on 16 vCPUs (Intel Xeon).", "r²SCAN+rVV10 single point with electric field gradients on a coarser k-mesh as a check (7 atoms, 800 k-points): 65 s on 4 vCPUs (Intel Xeon).", "r²SCAN+rVV10 single point (7 atoms, 400 k-points): 15 s on 16 vCPUs (AMD EPYC).", "Together these used 17 vCPU-minutes."]}}